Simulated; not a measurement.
{"material": "Au₅Sn with Fe on 2 of 20 Au sites and In on 2 of 4 Sn sites", "family": "alloyed compounds of solder joints and wire bonds", "design": {"compound": "Au5Sn", "pad_additive": "Fe", "pad_percent": 10, "solder_additive": "In", "solder_percent": 50}, "formula": "Au9FeSnIn", "started_from": "a measured structure of the plain compound (Osada et al., Transactions of the Japan Institute of Metals, 1974; Crystallography Open Database 1510571)", "space_group_of_that_start": "R32", "method": "r²SCAN, at 0 K, with the cell and atoms relaxed and without spin–orbit coupling", "check_against_measurements": {"summary": "For plain compounds the change of volume passed its check against diffraction, where differences between two missed by 1.6 percentage points (root mean square, 106 crystals), or 2.1 for those of Fe and Co (19). So did an additive's effect on it in alloys without Fe or Co, missing by 0.8 in 10 series. The heat was compared with calorimetry on 52 crystals, and on 11 additions, whose effects it missed by 3.7 kJ for each mole of atoms, against a bar of 2.5, and the energy above rivals is unchecked.", "properties": {"change of volume": {"bar": "missed, with an error in an additive's effect of 1.01 percentage points in alloys with Fe or Co, the only ones that missed, against a bar of 1 and 1.7 for predicting no change", "least_change_taken_as_resolved": "2.2 percentage points"}, "heat of reaction": {"bar": "missed, with an error in a change of 11 kJ for each mole of atoms, against a bar of 8 and 27 for predicting no change", "least_change_taken_as_resolved": "11.1 kJ/mol of atoms"}}}, "warnings": "The compound is in the lowest of the ordered structures that were tried, which isn't always the one that is known, and it may form only when hot or under pressure. Most measured compounds of Cu, Ni, Fe and Co give out more heat than is calculated, so a positive heat needn't mean that one doesn't form. The rivals are the elements and a list of binary compounds, calculated in the same way, with no solid solutions or ternary compounds. Phonons aren't tested.", "volume_change_on_forming_from_the_solid_elements_percent": -3.81, "heat_of_formation_kJ_per_mole_of_atoms": -1.79, "energy_above_its_rivals_kJ_per_mole_of_atoms": 5.9, "rivals_lowest_mixture_by_shares_of_the_atoms": {"Au": 0.389, "Fe": 0.083, "Au10In3": 0.361, "AuSn": 0.167}, "largest_move_of_an_atom_on_relaxing_angstrom": 0.22, "largest_strain_of_the_cells_shape_percent": 2.1, "passes_the_test_of_stability": true, "test_of_stability": "On relaxing, no atom moves by over 0.6 Å and the cell's shape strains by at most 12%. The crystal also lies at most 5 kJ for each mole of atoms above its rivals, or, if the compound without additives already lies above its own rivals, at most 5 kJ more than that.", "volume_cubic_angstrom_per_atom": 17.911, "density_g_per_cm3": 15.931, "structure_before_relaxing": {"cell_angstrom": [[7.5723, 0.0, 0.0], [0.7309, 7.537, 0.0], [3.4207, 3.105, 7.5077]], "symbols": ["Au", "Au", "Au", "Au", "Au", "In", "Au", "Au", "Au", "Au", "Au", "Sn", "Au", "Au", "Au", "Au", "Au", "In", "Fe", "Au", "Au", "Au", "Fe", "Sn"], "fractional_positions": [[0.25395, 0.25395, 0.8307], [0.24605, 0.24605, 0.1693], [0.58685, 0.41315, 0.5], [0.33157, 0.66842, 0.66315], [0.58157, 0.41842, 0.83685], [0.75, 0.75, 0.5], [0.75395, 0.75395, 0.8307], [0.74605, 0.74605, 0.1693], [0.08685, 0.91315, 0.5], [0.83158, 0.16842, 0.66315], [0.08158, 0.91842, 0.83685], [0.25, 0.25, 0.5], [0.50395, 0.00395, 0.3307], [0.49605, 0.99605, 0.6693], [0.83685, 0.16315, -0.0], [0.58157, 0.41842, 0.16315], [0.83157, 0.16842, 0.33685], [0.0, 0.5, -0.0], [0.00395, 0.50395, 0.3307], [0.99605, 0.49605, 0.6693], [0.33685, 0.66315, -0.0], [0.08157, 0.91842, 0.16315], [0.33158, 0.66842, 0.33685], [0.5, -0.0, -0.0]]}, "structure_after_relaxing": {"cell_angstrom": [[7.4894, -0.0064, -0.1112], [0.7186, 7.6138, 0.0196], [3.2738, 3.1618, 7.502]], "symbols": ["Au", "Au", "Au", "Au", "Au", "In", "Au", "Au", "Au", "Au", "Au", "Sn", "Au", "Au", "Au", "Au", "Au", "In", "Fe", "Au", "Au", "Au", "Fe", "Sn"], "fractional_positions": [[0.25238, 0.24991, 0.83461], [0.23919, 0.25679, 0.16982], [0.58674, 0.42582, 0.49814], [0.33173, 0.66306, 0.66147], [0.58144, 0.4198, 0.83971], [0.74502, 0.75783, 0.49738], [0.75116, 0.75703, 0.82763], [0.76244, 0.73139, 0.17133], [0.09064, 0.91823, 0.49772], [0.83358, 0.17363, 0.66272], [0.08445, 0.91561, 0.83903], [0.24699, 0.24997, 0.50202], [0.50261, -0.01452, 0.31751], [0.49797, 0.99793, 0.65345], [0.83909, 0.1654, 0.00452], [0.57744, 0.41817, 0.17145], [0.83397, 0.18551, 0.33313], [0.00139, 0.50171, -0.0097], [0.02029, 0.50486, 0.33595], [0.99544, 0.50879, 0.65174], [0.32542, 0.66203, 0.0196], [0.08428, 0.90113, 0.18231], [0.31442, 0.65223, 0.345], [0.50194, -0.00232, -0.00653]]}, "additives_sites": "One ordered arrangement, the lowest that the learned potential PET-MAD found on relaxing candidates. It also gave the starting volume.", "moments_from_a_parallel_start_bohr_magnetons": [-0.0, 0.01, 0.01, 0.01, -0.0, 0.0, -0.0, 0.01, 0.01, 0.0, -0.0, -0.01, 0.0, 0.0, -0.0, 0.01, 0.0, -0.0, 3.15, 0.02, 0.02, 0.01, 3.21, -0.01], "run_times": ["search of arrangements with the learned potential PET-MAD (24 atoms): 67 s on 16 vCPUs (AMD EPYC).", "r²SCAN relaxation of the cell, 2 runs (24 atoms): 3,727 to 4,981 s each on 16 vCPUs (Intel Xeon).", "r²SCAN relaxation of the cell, 3 runs (24 atoms): 4,859 to 5,332 s each on 60 vCPUs (Intel Xeon)."]}